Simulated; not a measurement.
{"formula": "CsV(C2O4)2·6H2O", "space_group": "C2/m", "property": "band gap", "method": {"name": "HSE06, without phonons or spin–orbit coupling", "program": "dft", "known_error": "In our tests on seven magnetic oxides of Ti or V, HSE06's gap was 0.9 to 2.2 eV wider than the measured one."}, "notes": ["Excitations within a partly filled d shell can absorb light far below this gap.", "Coordinates of k are in the reciprocal axes of the conventional cell.", "The remaining notes are on the crystal's structure and ground state.", "r²SCAN+U+rVV10 can choose the wrong magnetic order, or give one to a crystal that really has none."], "caution": "The crystal's structure or ground state is in some doubt; see the notes after the results.", "values": {"band_gap_eV": 3.8, "gap_type": "direct", "valence_top_at": "zone-boundary point k = (0.5, 0.5, 0)", "conduction_bottom_at": "zone-boundary point k = (0.5, 0.5, 0)", "least_direct_gap_eV": 3.8, "sizes_of_the_largest_moments_within_atomic_spheres_μB": {"V": 1.53}}, "structure": {"cell": {"a": 8.809, "b": 7.402, "c": 10.278, "beta": 100.51}, "sites": [["Cs", "2a", 0, 0, 0], ["V", "2d", 0, 0.5, 0.5], ["H", "4i", 0.1975, 0, 0.4758], ["H", "4i", 0.2814, 0, 0.6407], ["H", "8j", 0.0051, 0.107, 0.3427], ["H", "8j", 0.2328, 0.3931, 0.1706], ["C", "8j", 0.1314, 0.3958, 0.762], ["O", "4i", 0.0705, 0, 0.342], ["O", "4i", 0.2937, 0, 0.5447], ["O", "4i", 0.3115, 0, 0.7939], ["O", "8j", 0.073, 0.3248, 0.6499], ["O", "8j", 0.186, 0.312, 0.8631]], "relaxed_in": "r²SCAN+U+rVV10 (U = 1 eV on V)", "starting_structure": "a calculated one from the Materials Project"}, "ground_state": {"method": "r²SCAN+U+rVV10", "program": "dft", "energy_above_hull_meV_per_atom": 26, "band_gap_eV": 2.17, "magnetic_order": "ferromagnetic", "kind_of_order_is_decided_in_this_method": false}, "notes_on_the_results": {"notes": ["Both edges belong to the majority spin.", "The valence bands are as high at the zone-boundary point k = (1, 0, −0.5), to within 0.01 eV.", "The conduction bands are as low at the zone-boundary point k = (0, 0, 0.5), to within 0.01 eV.", "The remaining notes are on the crystal's structure and ground state.", "The crystal's relaxation began in space group C2 with 32 atoms in the primitive cell, and ended within 0.03 Å of the higher symmetry of space group C2/m.", "The magnetic order is undecided, since the lowest states are too close to rank with confidence."]}, "run_times": {"this_property": ["HSE06 single point with band energies (32 atoms, 30 k-points, bands at 6 k-points, spin-polarised): 88 s on 16 vCPUs (Intel Xeon)."]}}